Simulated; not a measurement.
{"formula": "ZnPdTeO6", "space_group": "P-31c", "property": "relaxed structure and formation energy", "method": {"name": "r²SCAN", "program": "dft", "known_error": "On oxides and halides in our tests, it missed measured formation enthalpies by 0.07 eV per atom and volumes by 1% on average. Its competing phases and elements may have used any of our builds. Put on one zero, their energies agreed within 0.13 meV per atom in nine of ten, but about one magnetic run in fifty ended in another state."}, "notes": ["A learned potential took the relaxation's first steps, and DFT finished it. No distortion of lower symmetry was looked for, except any that an order of spins or orbitals brings, so the crystal may be unstable against one.", "The values with spin–orbit coupling rest on a further run, with no atom moved. All the others leave it out.", "The hull is built from a list of measured and predicted phases of these elements, in the same method. Most of those were relaxed by a learned potential and then loosely by DFT, which in a few left the potential's cell as it was.", "In our tests the cohesive energies of 22 transition metals missed by 0.4 eV per atom on average, and a compound carries its elements' errors in proportion.", "Our list of phases has no other structure of this formula, so none was compared.", "The gap of an oxide of Zn, Cd, In or tetravalent Sn in r²SCAN is often half the real one."], "values": {"formation_energy_eV_per_atom": -0.996, "energy_above_hull_meV_per_atom": 0, "cohesive_energy_eV_per_atom": 3.76, "band_gap_eV": 1.9, "gap_is_direct": false, "least_direct_gap_eV": 1.94, "density_g_per_cm3": 6.54, "volume_Å3_per_atom": 11.16, "magnetic_order": "none", "formation_energy_with_spin_orbit_eV_per_atom": -0.99, "band_gap_with_spin_orbit_eV": 1.91, "least_direct_gap_with_spin_orbit_eV": 1.95, "dimensions_of_bonding": 3, "is_polar": false, "nearest_neighbours_Å": {"Te–O": 1.94, "Pd–O": 1.99, "Zn–O": 2.14}, "neighbours": {"Zn": "6 O at 2.14 Å [ZnO₆ octahedron]", "Pd": "6 O at 1.99 Å [PdO₆ octahedron, angles 82 to 94°]", "Te": "6 O at 1.94 Å [TeO₆ octahedron, angles 85 to 93°]", "O": "1 Te at 1.94 Å, 1 Pd at 1.99 Å and 1 Zn at 2.14 Å"}, "shortest_distances_of_other_pairs_Å": {"Zn–Pd": 3.69}, "lowest_mixture_of_other_formulas": [{"formula": "ZnTeO4", "space_group": "Pbcn", "share_of_atoms": 0.667, "formation_energy_eV_per_atom": -1.255, "structure_is_by_analogy": true}, {"formula": "PdO2", "space_group": "Pnnm", "share_of_atoms": 0.333, "formation_energy_eV_per_atom": -0.449, "structure_is_by_analogy": true}], "energy_above_that_mixture_meV_per_atom": -10}, "structure": {"cell": {"a": 5.09, "c": 8.953}, "sites": [["Zn", "2b", 0, 0, 0], ["Pd", "2c", "1/3", "2/3", 0.25], ["Te", "2d", "2/3", "1/3", 0.25], ["O", "12i", 0.0083, 0.3547, 0.6316]], "relaxed_in": "r²SCAN", "before_relaxation": {"source": "a calculated one from the Alexandria database", "space_group": "P-31c", "cell": {"a": 5.165, "c": 9.123}, "sites": [["Zn", "2b", 0, 0, 0], ["Pd", "2c", "1/3", "2/3", 0.25], ["Te", "2d", "2/3", "1/3", 0.25], ["O", "12i", 0.0086, 0.3563, 0.6314]]}}, "notes_on_the_results": {"notes": ["Through its 6 O, Zn shares corners with 6 Pd and 6 Te. Through its 6 O, Pd shares edges with 3 Te, and corners with 6 Zn. Through its 6 O, Te shares edges with 3 Pd, and corners with 6 Zn.", "The formation energy is relative to hcp Zn, fcc Pd (ferromagnetic in r²SCAN, unlike the real metal; the moments lower that metal by about 10 meV per Pd atom), trigonal Te and O₂ molecules.", "The relaxed crystal is itself among the listed phases, one from Alexandria.", "No moments survive from a start with parallel spins.", "The band gap is indirect, from a point near k = (0.54, −0.25, 0.4) to a point near k = (0.22, 0.21, 0.43). At their nearest, the two edges' k-points lie 0.19 Å⁻¹ apart. The least direct gap lies at a point near k = (0.23, 0.23, 0.47). Here k is in the reciprocal axes of the conventional cell."]}, "run_times": {"relaxation_and_ground_state": ["The learned potential PET-MAD, first guess at the structure, which DFT may not use (18 atoms): 14 s on 4 vCPUs (AMD EPYC).", "r²SCAN single point, 3 runs (18 atoms): from 7 s (48 k-points) to 20 s (320 k-points) on 4 vCPUs (AMD EPYC), summing to 39 s.", "r²SCAN relaxation (18 atoms, 48 k-points, 6 steps): 13 s on 4 vCPUs (AMD EPYC).", "r²SCAN single point with band energies, 3 runs (18 atoms, 48 k-points): from 13 s (bands at 33 k-points) to 17 s (bands at 51 k-points) on 4 vCPUs (AMD EPYC), summing to 44 s.", "r²SCAN+SOC single point with band energies (18 atoms, 48 k-points, bands at 13 k-points): 12 s on 16 vCPUs (AMD EPYC).", "Together these used 11 vCPU-minutes."]}}